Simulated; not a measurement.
{"formula": "Pt6Zn5Ge", "space_group": "Immm", "property": "plasma frequency and Fermi velocity", "method": {"name": "r²SCAN", "program": "The DFT code and BoltzTraP2 26.3.1", "known_error": "In our tests on 28 metals, its plasma frequencies missed the measured ones by 13% in the median and were mostly too high, most of all in the magnets Fe and FeSn, at 1.7 and 2.6 times the measured."}, "notes": ["BoltzTraP2 interpolated the bands from 4098 irreducible k-points. The sums over the Fermi surface are at 300 K, without spin–orbit coupling. The plasma frequency is Drude's, unscreened. All electrons are taken to have one mean free path λ, which isn't calculated. Correlations that make electrons heavier are left out."], "structure": {"cell": {"a": 4.484, "b": 5.679, "c": 13.567}, "sites": [["Pt", "4g", 0, 0.2532, 0], ["Pt", "8l", 0, 0.2478, 0.3406], ["Zn", "2b", 0, 0.5, 0.5], ["Zn", "4i", 0, 0, 0.1703], ["Zn", "4j", 0.5, 0, 0.3237], ["Ge", "2c", 0.5, 0.5, 0]], "relaxed_in": "r²SCAN", "starting_structure": "a calculated one from the Alexandria database"}, "values": {"plasma_frequency_eV": 6.64, "rms_fermi_velocity_1e5_m_per_s": 9.56, "resistivity_times_mean_free_path_1e-16_ohm_m2": 11.2, "lowest_plasma_frequency_eV": 5.3, "highest_plasma_frequency_eV": 7.59, "resistivity_times_mean_free_path_along_best_axis_1e-16_ohm_m2": 8.23, "resistivity_times_mean_free_path_along_worst_axis_1e-16_ohm_m2": 19.0}, "ground_state": {"method": "r²SCAN", "program": "dft", "energy_above_hull_meV_per_atom": 89, "magnetic_order": "none"}, "notes_on_the_results": {"notes": ["The plasma frequency is 7.59 eV along a, 6.83 along c and 5.30 along b, with a root mean square of 6.64. On their own k-mesh, these sums have 0.27 states per eV and atom at the Fermi level.", "The resistivity times λ is 8.23 × 10⁻¹⁶ Ω m² along a, 10.7 along c and 19.0 along b, with a harmonic mean of 11.2."]}, "run_times": {"this_property": ["r²SCAN single point with band energies, 13 runs (12 atoms, 240 k-points): from 8 s (bands at 221 k-points) to 74 s (bands at 756 k-points) on 16 vCPUs, summing to 5.9 min.", "BoltzTraP2, band interpolation and Boltzmann transport, 4 runs (12 atoms, 6 bands): from 11 s (93 irreducible k-points) to 24 s (1,513 irreducible k-points) on 4 vCPUs (AMD EPYC), summing to 66 s.", "BoltzTraP2, band interpolation and Boltzmann transport (12 atoms, 6 bands, 4,098 irreducible k-points): 1.7 min on 32 vCPUs (AMD EPYC).", "Together these used 2.5 vCPU-hours."]}}